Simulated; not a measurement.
{"formula": "OsP2", "space_group": "Pnnm", "property": "relaxed structure and ground state", "method": {"name": "r²SCAN+rVV10", "program": "dft", "spin_orbit_shift_from": {"band gap": "r²SCAN+rVV10+SOC", "formation energy": "r²SCAN+rVV10+SOC"}, "in_general": "The crystal is relaxed with density functional theory in a plane-wave PAW code, using r²SCAN+rVV10, with spin. That is r²SCAN, a meta-GGA functional, with the nonlocal rVV10 term for dispersion forces. DFT starts from a learned potential's guess (PET-MAD or PET-OMat) where that lies near the starting structure, and from the starting structure too where the guess goes far. A few collinear magnetic orders are tried wherever a moment survives, and the relaxation keeps the starting symmetry unless such an order lowers it. All this is at 0 K, for perfectly ordered crystals, without zero-point energy, spin–orbit coupling or a Hubbard U."}, "structure": {"cell": {"a": 5.095, "b": 5.9, "c": 2.933}, "sites": [["Os", "2a", 0, 0, 0], ["P", "4g", 0.163, 0.3727, 0]], "relaxed_in": "r²SCAN+rVV10", "starting_structure": "a measured one from the Crystallography Open Database", "before_relaxation": {"space_group": "Pnnm", "cell": {"a": 5.101, "b": 5.902, "c": 2.918}, "sites": [["Os", "2a", 0, 0, 0], ["P", "4g", 0.1634, 0.3723, 0]]}}, "values": {"volume_Å3_per_atom": 14.7, "density_g_per_cm3": 9.5, "formation_energy_eV_per_atom": -0.609, "cohesive_energy_eV_per_atom": 5.84, "band_gap_eV": 0.91, "least_direct_gap_eV": 1.22, "formation_energy_with_spin_orbit_eV_per_atom": -0.593, "band_gap_with_spin_orbit_eV": 0.87, "magnetic_order": "none"}, "measured": ["Measured at an unlisted temperature: a = 5.101 Å, b = 5.902 Å and c = 2.918 Å (Acta Chemica Scandinavica A 31, 253, 1977; COD 9009916). The relaxed volume is 0.4% larger. In the measured cell, the relaxed fractional coordinates put every atom within 0.01 Å of its measured place."], "notes_on_the_results": {"notes": ["Relaxed OsP₂: space group Pnnm, 6 atoms in the primitive cell, 14.70 Å³ per atom, 9.50 g/cm³", "Neighbours: Os has 6 P (2 at 2.35 and 4 at 2.38 Å) and 2 Os at 2.93 Å [OsP₆ octahedron, angles 76 to 104°]. P has 1 P at 2.24 Å and 3 Os (1 at 2.35 and 2 at 2.38 Å).", "Formation energy: −0.609 eV per atom, from hcp Os (space group P6_3/mmc) and black P (space group Cmce; measured enthalpies start from red P or else from white P, which lies higher).", "Magnetism: no moments survive from a start with parallel spins.", "Band gap (r²SCAN+rVV10): 0.91 eV, indirect, from a point near k = (0, 0.38, 0.19) to a point near k = (0, 0, 0.15). The least direct gap is 1.22 eV, at a point near k = (0, 0, 0.05). Here k is in the reciprocal axes of the conventional cell.", "Band gap in r²SCAN+rVV10, with spin–orbit coupling: 0.87 eV, against 0.91 eV without it. With it the least direct gap is 1.07 eV.", "In r²SCAN+rVV10 the coupling raises the formation energy by 0.016 eV per atom, to −0.593."]}, "run_times": {"this_calculation": ["The learned potential PET-MAD, first guess at the structure, which DFT may not use (6 atoms): 11 s on 4 vCPUs (AMD EPYC).", "r²SCAN+rVV10 single point, 3 runs (6 atoms): from 6 s (144 k-points) to 8 s (450 k-points) on 4 vCPUs (Intel Xeon), summing to 21 s.", "r²SCAN+rVV10 relaxation (6 atoms, 216 k-points, 6 steps): 12 s on 4 vCPUs (Intel Xeon).", "r²SCAN+rVV10 single point with band energies, 3 runs (6 atoms, 270 k-points): from 7 s (bands at 10 k-points) to 10 s (bands at 246 k-points) on 4 vCPUs (Intel Xeon), summing to 25 s.", "r²SCAN+rVV10+SOC single point with band energies (6 atoms, 144 k-points, bands at 15 k-points): 12 s on 4 vCPUs (Intel Xeon).", "Together these used 5.4 vCPU-minutes."]}}